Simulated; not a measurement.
{"material": "amorphous Er₂Si₂O₇ on GaN", "family": "amorphous insulators on GaN and silicon carbide", "design": {"channel": "GaN", "host": "Er", "guest": "Si", "share": 0.5, "nitrogen": 0}, "what": "one periodic stack of amorphous Er₂Si₂O₇ and GaN(0001), with two interfaces", "formula": "Er20Ga120H18N120O79Si20", "method": "Quenched from the melt with the learned potential PET-MAD, and partly relaxed in r²SCAN (our DFT code) with the channel's inner planes held. The barriers use this stack's line-up, HSE06 edges for the channel, and dielectric-dependent PBE0 edges for the vibrating glass. The channel is two mirrored halves, whose backs are capped with hydrogen and face each other across a gap.", "check_against_measurements": {"summary": "Barriers for holes were compared with 18 photoemission values from three groups, mostly of simple oxides on GaN. A change of insulator within one group's values was 0.63 eV off, against 1.03 eV for predicting no change, but among the metal oxides alone it was hardly better than predicting no change. Barriers for electrons failed the same check (1.6 eV off, no better than no change), and oxynitrides, the interface's own dipole and the other properties are unchecked.", "properties": {"barrier for holes": {"bar": "missed, with an error in a change of 0.63 eV, where 0.5 was allowed and predicting no change gives 1.03", "least_change_taken_as_resolved": "0.65 eV"}}, "failed": {"barrier for electrons": "an error in a change of 1.63 eV, against a bar of 0.50 and 1.60 for predicting no change"}}, "known_limit": "Against 12 measured cases on GaN and SiC, ten of this method's conduction edges were within about 0.8 eV, as often high as low. MgO's was about 3 eV too low, and that of an oxide of Al and Ti 1.5 eV too high. So a change in the barrier for electrons between insulators was no better than predicting none. Where our DFT code holds a lanthanide's 4f shell in the core, it uses pslibrary's PAW files with an added f projector. That projector was set by agreement with VASP, so a repeat in VASP isn't wholly independent.", "caveats": ["The learned potential treated Er as Y. DFT has Er with its 4f shell in the core, so the edges leave out any 4f levels.", "By our own rule, a cell is partly crystallised if its cations' strongest Bragg peak is over half a perfect crystal's. Glassy ones have 0.15 to 0.4 of it, and some lie between.", "The hybrid's gaps of these glasses can miss those of real films by about 2 eV either way. Silica's is 9.9 eV against a measured 8.9 (Afanas'ev and Stesmans, 2000), and MgO's barriers on GaN are 2.3 eV for holes and 0.1 for electrons, against a measured 1.2 and 2.8 (Supardan and colleagues, 2019)."], "against_photoemission": "This very pair wasn't compared. In the check's SiO₂ on GaN, the barrier for holes is within 0.1 eV of the median of 2 series of measurements (whose values span 1.2 eV). This design may miss by another amount.", "quench_ps": 13.8, "partly_crystallised": false, "strongest_bragg_peak_of_the_cations": 0.211, "barriers_ev": {"electrons": 2.804, "holes": 1.344}, "r2scan_gap_at_one_k_point_ev": 2.262, "largest_force_left_ev_angstrom": 0.241, "structure_from_learned_potential": {"lattice_angstrom": [[9.567, 5.524, 0.0], [-9.567, 5.524, 0.0], [0.0, 0.0, 46.245]], "sites_fractional": [["Ga", 0.0032, 0.4956, 0.6055], ["Ga", 0.1617, 0.8298, 0.6059], ["Ga", 0.9953, 0.9961, 0.6054], ["Ga", 0.1651, 0.3288, 0.6036], ["Ga", 0.3324, 0.6692, 0.609], ["Ga", 0.3297, 0.165, 0.6069], ["Ga", 0.4984, 0.4998, 0.6076], ["Ga", 0.6651, 0.8325, 0.6055], ["Ga", 0.4939, 0.9971, 0.6069], ["Ga", 0.6651, 0.3313, 0.6116], ["Ga", 0.8269, 0.6645, 0.6052], ["Ga", 0.8307, 0.1636, 0.6067], ["N", 0.1652, 0.6634, 0.5923], ["N", 0.3291, 0.9996, 0.5925], ["N", 0.1649, 0.1632, 0.5914], ["N", 0.3312, 0.5008, 0.5942], ["N", 0.4983, 0.8335, 0.593], ["N", 0.5, 0.3323, 0.5947], ["N", 0.6623, 0.6639, 0.5912], ["N", 0.831, 0.9992, 0.5922], ["N", 0.6628, 0.1653, 0.5946], ["N", 0.8326, 0.4963, 0.5948], ["N", 0.9951, 0.829, 0.5926], ["N", 0.9984, 0.3291, 0.5915], ["Ga", 0.167, 0.6662, 0.5506], ["Ga", 0.3329, 0.0003, 0.5506], ["Ga", 0.1669, 0.1659, 0.5499], ["Ga", 0.334, 0.5013, 0.5511], ["Ga", 0.4996, 0.8333, 0.5508], ["Ga", 0.5007, 0.3334, 0.5517], ["Ga", 0.6659, 0.6663, 0.55], ["Ga", 0.833, 0.0001, 0.5503], ["Ga", 0.6659, 0.1669, 0.5516], ["Ga", 0.8327, 0.4987, 0.5514], ["Ga", 0.9996, 0.8327, 0.5504], ["Ga", 0.9995, 0.3326, 0.5498], ["N", 0.0, 0.5, 0.5367], ["N", 0.1667, 0.8333, 0.5367], ["N", 0.0, 0.0, 0.5367], ["N", 0.1667, 0.3333, 0.5367], ["N", 0.3333, 0.6667, 0.5367], ["N", 0.3333, 0.1667, 0.5367], ["N", 0.5, 0.5, 0.5367], ["N", 0.6667, 0.8333, 0.5367], ["N", 0.5, 0.0, 0.5367], ["N", 0.6667, 0.3333, 0.5367], ["N", 0.8333, 0.6667, 0.5367], ["N", 0.8333, 0.1667, 0.5367], ["Ga", 0.0, 0.5, 0.4944], ["Ga", 0.1667, 0.8333, 0.4944], ["Ga", 0.0, 0.0, 0.4944], ["Ga", 0.1667, 0.3333, 0.4944], ["Ga", 0.3333, 0.6667, 0.4944], ["Ga", 0.3333, 0.1667, 0.4944], ["Ga", 0.5, 0.5, 0.4944], ["Ga", 0.6667, 0.8333, 0.4944], ["Ga", 0.5, 0.0, 0.4944], ["Ga", 0.6667, 0.3333, 0.4944], ["Ga", 0.8333, 0.6667, 0.4944], ["Ga", 0.8333, 0.1667, 0.4944], ["N", 0.1667, 0.6667, 0.4806], ["N", 0.3333, 1.0, 0.4806], ["N", 0.1667, 0.1667, 0.4806], ["N", 0.3333, 0.5, 0.4806], ["N", 0.5, 0.8333, 0.4806], ["N", 0.5, 0.3333, 0.4806], ["N", 0.6667, 0.6667, 0.4806], ["N", 0.8333, 1.0, 0.4806], ["N", 0.6667, 0.1667, 0.4806], ["N", 0.8333, 0.5, 0.4806], ["N", 0.0, 0.8333, 0.4806], ["N", 1.0, 0.3333, 0.4806], ["Ga", 0.1667, 0.6667, 0.4382], ["Ga", 0.3333, 1.0, 0.4382], ["Ga", 0.1667, 0.1667, 0.4382], ["Ga", 0.3333, 0.5, 0.4382], ["Ga", 0.5, 0.8333, 0.4382], ["Ga", 0.5, 0.3333, 0.4382], ["Ga", 0.6667, 0.6667, 0.4382], ["Ga", 0.8333, 1.0, 0.4382], ["Ga", 0.6667, 0.1667, 0.4382], ["Ga", 0.8333, 0.5, 0.4382], ["Ga", 0.0, 0.8333, 0.4382], ["Ga", 1.0, 0.3333, 0.4382], ["N", 0.0, 0.5, 0.4244], ["N", 0.1667, 0.8333, 0.4244], ["N", 0.0, 0.0, 0.4244], ["N", 0.1667, 0.3333, 0.4244], ["N", 0.3333, 0.6667, 0.4244], ["N", 0.3333, 0.1667, 0.4244], ["N", 0.5, 0.5, 0.4244], ["N", 0.6667, 0.8333, 0.4244], ["N", 0.5, 0.0, 0.4244], ["N", 0.6667, 0.3333, 0.4244], ["N", 0.8333, 0.6667, 0.4244], ["N", 0.8333, 0.1667, 0.4244], ["Ga", 0.0, 0.5, 0.3821], ["Ga", 0.1667, 0.8333, 0.3821], ["Ga", 0.0, 0.0, 0.3821], ["Ga", 0.1667, 0.3333, 0.3821], ["Ga", 0.3333, 0.6667, 0.3821], ["Ga", 0.3333, 0.1667, 0.3821], ["Ga", 0.5, 0.5, 0.3821], ["Ga", 0.6667, 0.8333, 0.3821], ["Ga", 0.5, 0.0, 0.3821], ["Ga", 0.6667, 0.3333, 0.3821], ["Ga", 0.8333, 0.6667, 0.3821], ["Ga", 0.8333, 0.1667, 0.3821], ["N", 0.1667, 0.6667, 0.3682], ["N", 0.3333, 1.0, 0.3682], ["N", 0.1667, 0.1667, 0.3682], ["N", 0.3333, 0.5, 0.3682], ["N", 0.5, 0.8333, 0.3682], ["N", 0.5, 0.3333, 0.3682], ["N", 0.6667, 0.6667, 0.3682], ["N", 0.8333, 1.0, 0.3682], ["N", 0.6667, 0.1667, 0.3682], ["N", 0.8333, 0.5, 0.3682], ["N", 0.0, 0.8333, 0.3682], ["N", 1.0, 0.3333, 0.3682], ["H", 0.3333, 1.0, 0.3462], ["H", 0.1667, 0.1667, 0.3462], ["H", 0.3333, 0.5, 0.3462], ["H", 0.5, 0.8333, 0.3462], ["H", 0.6667, 0.6667, 0.3462], ["H", 0.6667, 0.1667, 0.3462], ["H", 0.8333, 0.5, 0.3462], ["H", 0.0, 0.8333, 0.3462], ["H", 1.0, 0.3333, 0.3462], ["Ga", 0.9973, 0.4997, 0.0011], ["Ga", 0.1672, 0.8333, 0.0023], ["Ga", 0.9972, 0.9955, 0.0025], ["Ga", 0.166, 0.3408, 0.996], ["Ga", 0.3336, 0.6683, 0.0022], ["Ga", 0.3304, 0.1652, 0.0015], ["Ga", 0.4999, 0.4972, 0.9963], ["Ga", 0.6636, 0.8285, 0.0013], ["Ga", 0.4964, 0.9966, 0.0011], ["Ga", 0.6687, 0.3338, 0.0007], ["Ga", 0.8328, 0.6636, 0.0015], ["Ga", 0.8353, 0.1587, 0.998], ["N", 0.1643, 0.6654, 0.0152], ["N", 0.3317, 0.0003, 0.0153], ["N", 0.1623, 0.1705, 0.0118], ["N", 0.3344, 0.4985, 0.0124], ["N", 0.4997, 0.8323, 0.0147], ["N", 0.4994, 0.3329, 0.0133], ["N", 0.6639, 0.6607, 0.0132], ["N", 0.8315, 0.9957, 0.015], ["N", 0.6697, 0.1636, 0.0125], ["N", 0.8332, 0.4988, 0.015], ["N", 0.999, 0.8314, 0.0155], ["N", 0.9973, 0.33, 0.0123], ["Ga", 0.1662, 0.6664, 0.0569], ["Ga", 0.3333, 0.0002, 0.0569], ["Ga", 0.1661, 0.1682, 0.0556], ["Ga", 0.3337, 0.4989, 0.0552], ["Ga", 0.5001, 0.8334, 0.0567], ["Ga", 0.5005, 0.3344, 0.0557], ["Ga", 0.6656, 0.6651, 0.0558], ["Ga", 0.8329, 0.9999, 0.0567], ["Ga", 0.6678, 0.1664, 0.0555], ["Ga", 0.8336, 0.4998, 0.0568], ["Ga", 0.9998, 0.8329, 0.0571], ["Ga", 0.9999, 0.3323, 0.0553], ["N", 0.0, 0.5, 0.07], ["N", 0.1667, 0.8333, 0.07], ["N", 0.0, 0.0, 0.07], ["N", 0.1667, 0.3333, 0.07], ["N", 0.3333, 0.6667, 0.07], ["N", 0.3333, 0.1667, 0.07], ["N", 0.5, 0.5, 0.07], ["N", 0.6667, 0.8333, 0.07], ["N", 0.5, 0.0, 0.07], ["N", 0.6667, 0.3333, 0.07], ["N", 0.8333, 0.6667, 0.07], ["N", 0.8333, 0.1667, 0.07], ["Ga", 0.0, 0.5, 0.1123], ["Ga", 0.1667, 0.8333, 0.1123], ["Ga", 0.0, 0.0, 0.1123], ["Ga", 0.1667, 0.3333, 0.1123], ["Ga", 0.3333, 0.6667, 0.1123], ["Ga", 0.3333, 0.1667, 0.1123], ["Ga", 0.5, 0.5, 0.1123], ["Ga", 0.6667, 0.8333, 0.1123], ["Ga", 0.5, 0.0, 0.1123], ["Ga", 0.6667, 0.3333, 0.1123], ["Ga", 0.8333, 0.6667, 0.1123], ["Ga", 0.8333, 0.1667, 0.1123], ["N", 0.1667, 0.6667, 0.1262], ["N", 0.3333, 1.0, 0.1262], ["N", 0.1667, 0.1667, 0.1262], ["N", 0.3333, 0.5, 0.1262], ["N", 0.5, 0.8333, 0.1262], ["N", 0.5, 0.3333, 0.1262], ["N", 0.6667, 0.6667, 0.1262], ["N", 0.8333, 1.0, 0.1262], ["N", 0.6667, 0.1667, 0.1262], ["N", 0.8333, 0.5, 0.1262], ["N", 0.0, 0.8333, 0.1262], ["N", 1.0, 0.3333, 0.1262], ["Ga", 0.1667, 0.6667, 0.1685], ["Ga", 0.3333, 1.0, 0.1685], ["Ga", 0.1667, 0.1667, 0.1685], ["Ga", 0.3333, 0.5, 0.1685], ["Ga", 0.5, 0.8333, 0.1685], ["Ga", 0.5, 0.3333, 0.1685], ["Ga", 0.6667, 0.6667, 0.1685], ["Ga", 0.8333, 1.0, 0.1685], ["Ga", 0.6667, 0.1667, 0.1685], ["Ga", 0.8333, 0.5, 0.1685], ["Ga", 0.0, 0.8333, 0.1685], ["Ga", 1.0, 0.3333, 0.1685], ["N", 0.0, 0.5, 0.1823], ["N", 0.1667, 0.8333, 0.1823], ["N", 0.0, 0.0, 0.1823], ["N", 0.1667, 0.3333, 0.1823], ["N", 0.3333, 0.6667, 0.1823], ["N", 0.3333, 0.1667, 0.1823], ["N", 0.5, 0.5, 0.1823], ["N", 0.6667, 0.8333, 0.1823], ["N", 0.5, 0.0, 0.1823], ["N", 0.6667, 0.3333, 0.1823], ["N", 0.8333, 0.6667, 0.1823], ["N", 0.8333, 0.1667, 0.1823], ["Ga", 0.0, 0.5, 0.2246], ["Ga", 0.1667, 0.8333, 0.2246], ["Ga", 0.0, 0.0, 0.2246], ["Ga", 0.1667, 0.3333, 0.2246], ["Ga", 0.3333, 0.6667, 0.2246], ["Ga", 0.3333, 0.1667, 0.2246], ["Ga", 0.5, 0.5, 0.2246], ["Ga", 0.6667, 0.8333, 0.2246], ["Ga", 0.5, 0.0, 0.2246], ["Ga", 0.6667, 0.3333, 0.2246], ["Ga", 0.8333, 0.6667, 0.2246], ["Ga", 0.8333, 0.1667, 0.2246], ["N", 0.1667, 0.6667, 0.2385], ["N", 0.3333, 1.0, 0.2385], ["N", 0.1667, 0.1667, 0.2385], ["N", 0.3333, 0.5, 0.2385], ["N", 0.5, 0.8333, 0.2385], ["N", 0.5, 0.3333, 0.2385], ["N", 0.6667, 0.6667, 0.2385], ["N", 0.8333, 1.0, 0.2385], ["N", 0.6667, 0.1667, 0.2385], ["N", 0.8333, 0.5, 0.2385], ["N", 0.0, 0.8333, 0.2385], ["N", 1.0, 0.3333, 0.2385], ["H", 0.3333, 1.0, 0.2605], ["H", 0.1667, 0.1667, 0.2605], ["H", 0.3333, 0.5, 0.2605], ["H", 0.5, 0.8333, 0.2605], ["H", 0.6667, 0.6667, 0.2605], ["H", 0.6667, 0.1667, 0.2605], ["H", 0.8333, 0.5, 0.2605], ["H", 0.0, 0.8333, 0.2605], ["H", 1.0, 0.3333, 0.2605], ["O", 0.9703, 0.7213, 0.6973], ["O", 0.2766, 0.5746, 0.7637], ["O", 0.5245, 0.7087, 0.7834], ["Er", 0.7528, 0.9064, 0.7742], ["O", 0.0163, 0.5106, 0.9606], ["O", 0.1677, 0.3927, 0.9559], ["Si", 0.312, 0.8335, 0.6591], ["Er", 0.973, 0.2592, 0.8397], ["O", 0.6705, 0.332, 0.6518], ["Si", 0.6528, 0.6294, 0.7243], ["Si", 0.8137, 0.4803, 0.7373], ["O", 0.8713, 0.6695, 0.9619], ["Er", 0.9808, 0.1903, 0.907], ["Er", 0.5185, 0.1577, 0.6803], ["O", 0.4683, 0.9884, 0.9623], ["O", 0.5966, 0.0795, 0.7195], ["O", 0.3623, 0.8798, 0.8146], ["Er", 0.8425, 0.4945, 0.9279], ["Si", 0.0488, 0.2532, 0.781], ["Si", 0.5303, 0.9747, 0.8058], ["O", 0.6831, 0.8196, 0.6444], ["O", 0.476, 0.7897, 0.7317], ["O", 0.0924, 0.9487, 0.7361], ["Er", 0.7801, 0.9101, 0.8538], ["O", 0.8387, 0.3987, 0.7109], ["Er", 0.3498, 0.2664, 0.8204], ["O", 0.4308, 0.5275, 0.9012], ["O", 0.6959, 0.5095, 0.7225], ["O", 0.1348, 0.2899, 0.645], ["O", 0.1722, 0.3221, 0.8063], ["O", 0.792, 0.651, 0.6455], ["Si", 0.6656, 0.1223, 0.8876], ["O", 0.1498, 0.8446, 0.9624], ["Er", 0.2372, 0.1692, 0.7337], ["O", 0.0542, 0.3652, 0.8795], ["O", 0.3594, 0.9508, 0.749], ["O", 0.3986, 0.4646, 0.8424], ["O", 0.0108, 0.4623, 0.6461], ["O", 0.7652, 0.7553, 0.7436], ["O", 0.3357, 0.708, 0.6475], ["O", 0.2668, 0.0548, 0.839], ["O", 0.5798, 0.9828, 0.7713], ["O", 0.5007, 0.5007, 0.9565], ["O", 0.6873, 0.3493, 0.9616], ["Si", 0.4502, 0.5863, 0.8677], ["Si", 0.8192, 0.9557, 0.9476], ["Er", 0.3339, 0.8494, 0.9283], ["O", 0.6359, 0.9433, 0.823], ["O", 0.7361, 0.3722, 0.7642], ["O", 0.5528, 0.1357, 0.8076], ["Si", 0.2393, 0.8982, 0.8316], ["O", 0.1265, 0.1272, 0.6919], ["Er", 0.3086, 0.5696, 0.8113], ["O", 0.9177, 0.7987, 0.8566], ["O", 0.5845, 0.1595, 0.863], ["O", 0.3267, 0.1656, 0.9622], ["O", 0.1439, 0.1383, 0.9168], ["O", 0.3045, 0.1758, 0.647], ["O", 0.305, 0.6744, 0.963], ["O", 0.7878, 0.1059, 0.8725], ["Er", 0.5453, 0.1746, 0.9363], ["Si", 0.1515, 0.1479, 0.658], ["O", 0.1822, 0.6123, 0.9171], ["O", 0.5423, 0.997, 0.9064], ["Si", 0.6391, 0.2501, 0.8336], ["O", 0.4416, 0.2189, 0.7158], ["O", 0.8041, 0.3175, 0.8283], ["O", 0.4287, 0.2987, 0.9169], ["O", 0.8338, 0.0154, 0.7317], ["Er", 0.5235, 0.1978, 0.7571], ["O", 0.5824, 0.3591, 0.8348], ["Si", 0.287, 0.1588, 0.9288], ["O", 0.678, 0.8388, 0.962], ["Si", 0.4358, 0.6545, 0.7533], ["O", 0.6809, 0.6959, 0.6914], ["O", 0.3113, 0.8638, 0.693], ["O", 0.8576, 0.1856, 0.6458], ["Si", 0.4931, 0.9404, 0.7384], ["O", 0.0215, 0.32, 0.6916], ["O", 0.9734, 0.3436, 0.7724], ["Er", 0.1433, 0.7913, 0.7281], ["O", 0.1684, 0.8153, 0.6448], ["O", 0.834, 0.9569, 0.9135], ["O", 0.6201, 0.6871, 0.8635], ["O", 0.3537, 0.6539, 0.8601], ["O", 0.4912, 0.5644, 0.7344], ["Si", 0.001, 0.3143, 0.6581], ["O", 0.8655, 0.1162, 0.9589], ["Er", 0.1041, 0.9649, 0.8811], ["Si", 0.9324, 0.7764, 0.8215], ["O", 0.664, 0.516, 0.9103], ["O", 0.5166, 0.5363, 0.6466], ["O", 0.4515, 0.9846, 0.6466], ["O", 0.0058, 0.0885, 0.8637], ["O", 0.7411, 0.2532, 0.9109], ["Er", 0.93, 0.4921, 0.795], ["O", 0.9587, 0.9374, 0.9614], ["O", 0.3071, 0.0338, 0.9147], ["O", 0.3678, 0.2325, 0.7761], ["O", 0.8442, 0.6087, 0.8184], ["O", 0.958, 0.6016, 0.7519], ["Si", 0.1695, 0.5383, 0.9481], ["O", 0.0073, 0.8045, 0.9153], ["O", 0.8996, 0.5362, 0.8829], ["O", 0.0942, 0.8241, 0.8116], ["O", 0.0195, 0.0098, 0.6446], ["O", 0.0961, 0.5157, 0.8251], ["O", 0.0956, 0.2314, 0.7499], ["Er", 0.1145, 0.585, 0.8709], ["Si", 0.5095, 0.4713, 0.9228], ["Er", 0.923, 0.903, 0.7066], ["O", 0.853, 0.8529, 0.8091], ["Er", 0.8751, 0.5349, 0.6718], ["O", 0.9226, 0.1179, 0.7974], ["Si", 0.6591, 0.6728, 0.6564], ["Er", 0.897, 0.2317, 0.728], ["O", 0.199, 0.8215, 0.863], ["Si", 1.0, 0.8157, 0.9491], ["Er", 0.7376, 0.5591, 0.8625]]}, "structure_after_r2scan": {"lattice_angstrom": [[9.567, 5.524, 0.0], [-9.567, 5.524, 0.0], [0.0, 0.0, 46.245]], "sites_fractional": [["Ga", 0.0021, 0.4943, 0.6059], ["Ga", 0.1612, 0.8276, 0.605], ["Ga", 0.9966, 0.9972, 0.6067], ["Ga", 0.1644, 0.3293, 0.6046], ["Ga", 0.3319, 0.6671, 0.6086], ["Ga", 0.3304, 0.1668, 0.6071], ["Ga", 0.5002, 0.4988, 0.6075], ["Ga", 0.6665, 0.8301, 0.6072], ["Ga", 0.4922, 0.9953, 0.6089], ["Ga", 0.6625, 0.328, 0.6102], ["Ga", 0.8277, 0.662, 0.6054], ["Ga", 0.8305, 0.1634, 0.6068], ["N", 0.1651, 0.6622, 0.592], ["N", 0.3288, 0.9987, 0.5934], ["N", 0.1648, 0.164, 0.592], ["N", 0.3319, 0.4997, 0.5944], ["N", 0.4997, 0.8333, 0.5941], ["N", 0.4981, 0.3314, 0.5937], ["N", 0.6642, 0.6636, 0.5915], ["N", 0.8313, 0.9976, 0.5931], ["N", 0.6607, 0.1604, 0.5944], ["N", 0.8324, 0.4948, 0.5944], ["N", 0.9953, 0.8298, 0.5929], ["N", 0.9986, 0.3289, 0.5916], ["Ga", 0.1668, 0.6657, 0.5504], ["Ga", 0.3335, 0.0005, 0.5509], ["Ga", 0.1668, 0.1662, 0.5502], ["Ga", 0.3339, 0.5009, 0.5513], ["Ga", 0.5003, 0.8339, 0.5515], ["Ga", 0.5003, 0.3334, 0.5514], ["Ga", 0.6662, 0.6665, 0.5502], ["Ga", 0.8329, 0.9997, 0.551], ["Ga", 0.6654, 0.1657, 0.5517], ["Ga", 0.8327, 0.4986, 0.5514], ["Ga", 0.9993, 0.833, 0.5506], ["Ga", 0.9996, 0.3327, 0.55], ["N", 0.0, 0.5, 0.5367], ["N", 0.1667, 0.8333, 0.5367], ["N", 0.0, 0.0, 0.5367], ["N", 0.1667, 0.3333, 0.5367], ["N", 0.3333, 0.6667, 0.5367], ["N", 0.3333, 0.1667, 0.5367], ["N", 0.5, 0.5, 0.5367], ["N", 0.6667, 0.8333, 0.5367], ["N", 0.5, 0.0, 0.5367], ["N", 0.6667, 0.3333, 0.5367], ["N", 0.8333, 0.6667, 0.5367], ["N", 0.8333, 0.1667, 0.5367], ["Ga", 0.0, 0.5, 0.4944], ["Ga", 0.1667, 0.8333, 0.4944], ["Ga", 0.0, 0.0, 0.4944], ["Ga", 0.1667, 0.3333, 0.4944], ["Ga", 0.3333, 0.6667, 0.4944], ["Ga", 0.3333, 0.1667, 0.4944], ["Ga", 0.5, 0.5, 0.4944], ["Ga", 0.6667, 0.8333, 0.4944], ["Ga", 0.5, 0.0, 0.4944], ["Ga", 0.6667, 0.3333, 0.4944], ["Ga", 0.8333, 0.6667, 0.4944], ["Ga", 0.8333, 0.1667, 0.4944], ["N", 0.1667, 0.6667, 0.4806], ["N", 0.3333, 1.0, 0.4806], ["N", 0.1667, 0.1667, 0.4806], ["N", 0.3333, 0.5, 0.4806], ["N", 0.5, 0.8333, 0.4806], ["N", 0.5, 0.3333, 0.4806], ["N", 0.6667, 0.6667, 0.4806], ["N", 0.8333, 1.0, 0.4806], ["N", 0.6667, 0.1667, 0.4806], ["N", 0.8333, 0.5, 0.4806], ["N", 0.0, 0.8333, 0.4806], ["N", 1.0, 0.3333, 0.4806], ["Ga", 0.1667, 0.6667, 0.4382], ["Ga", 0.3333, 1.0, 0.4382], ["Ga", 0.1667, 0.1667, 0.4382], ["Ga", 0.3333, 0.5, 0.4382], ["Ga", 0.5, 0.8333, 0.4382], ["Ga", 0.5, 0.3333, 0.4382], ["Ga", 0.6667, 0.6667, 0.4382], ["Ga", 0.8333, 1.0, 0.4382], ["Ga", 0.6667, 0.1667, 0.4382], ["Ga", 0.8333, 0.5, 0.4382], ["Ga", 0.0, 0.8333, 0.4382], ["Ga", 1.0, 0.3333, 0.4382], ["N", 0.0, 0.5, 0.4244], ["N", 0.1667, 0.8333, 0.4244], ["N", 0.0, 0.0, 0.4244], ["N", 0.1667, 0.3333, 0.4244], ["N", 0.3333, 0.6667, 0.4244], ["N", 0.3333, 0.1667, 0.4244], ["N", 0.5, 0.5, 0.4244], ["N", 0.6667, 0.8333, 0.4244], ["N", 0.5, 0.0, 0.4244], ["N", 0.6667, 0.3333, 0.4244], ["N", 0.8333, 0.6667, 0.4244], ["N", 0.8333, 0.1667, 0.4244], ["Ga", 0.0, 0.5, 0.3821], ["Ga", 0.1667, 0.8333, 0.3821], ["Ga", 0.0, 0.0, 0.3821], ["Ga", 0.1667, 0.3333, 0.3821], ["Ga", 0.3333, 0.6667, 0.3821], ["Ga", 0.3333, 0.1667, 0.3821], ["Ga", 0.5, 0.5, 0.3821], ["Ga", 0.6667, 0.8333, 0.3821], ["Ga", 0.5, 0.0, 0.3821], ["Ga", 0.6667, 0.3333, 0.3821], ["Ga", 0.8333, 0.6667, 0.3821], ["Ga", 0.8333, 0.1667, 0.3821], ["N", 0.1667, 0.6667, 0.3682], ["N", 0.3333, 1.0, 0.3682], ["N", 0.1667, 0.1667, 0.3682], ["N", 0.3333, 0.5, 0.3682], ["N", 0.5, 0.8333, 0.3682], ["N", 0.5, 0.3333, 0.3682], ["N", 0.6667, 0.6667, 0.3682], ["N", 0.8333, 1.0, 0.3682], ["N", 0.6667, 0.1667, 0.3682], ["N", 0.8333, 0.5, 0.3682], ["N", 0.0, 0.8333, 0.3682], ["N", 1.0, 0.3333, 0.3682], ["H", 0.3333, 1.0, 0.3462], ["H", 0.1667, 0.1667, 0.3462], ["H", 0.3333, 0.5, 0.3462], ["H", 0.5, 0.8333, 0.3462], ["H", 0.6667, 0.6667, 0.3462], ["H", 0.6667, 0.1667, 0.3462], ["H", 0.8333, 0.5, 0.3462], ["H", 0.0, 0.8333, 0.3462], ["H", 1.0, 0.3333, 0.3462], ["Ga", 0.0016, 0.5045, 0.0002], ["Ga", 0.171, 0.8375, 0.0016], ["Ga", 0.001, 0.0002, 0.0023], ["Ga", 0.1702, 0.3468, 0.9955], ["Ga", 0.3382, 0.6735, 0.002], ["Ga", 0.3343, 0.1698, 0.0011], ["Ga", 0.5046, 0.502, 0.9958], ["Ga", 0.6687, 0.8339, 0.0004], ["Ga", 0.501, 0.0021, 0.0004], ["Ga", 0.6728, 0.3385, 0.0], ["Ga", 0.8379, 0.6686, 0.0], ["Ga", 0.8399, 0.1643, 0.998], ["N", 0.168, 0.6696, 0.0149], ["N", 0.3354, 0.0043, 0.0149], ["N", 0.1662, 0.175, 0.0117], ["N", 0.339, 0.5033, 0.0122], ["N", 0.5048, 0.8376, 0.0143], ["N", 0.5035, 0.3375, 0.0131], ["N", 0.6689, 0.6658, 0.0126], ["N", 0.8355, 0.0002, 0.0149], ["N", 0.6735, 0.1685, 0.0125], ["N", 0.8377, 0.5041, 0.0143], ["N", 0.0027, 0.8355, 0.015], ["N", 0.0018, 0.3358, 0.0122], ["Ga", 0.1663, 0.6669, 0.0566], ["Ga", 0.3337, 0.0005, 0.0566], ["Ga", 0.1666, 0.1689, 0.0554], ["Ga", 0.3343, 0.4994, 0.0551], ["Ga", 0.5009, 0.8342, 0.0564], ["Ga", 0.501, 0.335, 0.0555], ["Ga", 0.6664, 0.6657, 0.0553], ["Ga", 0.8331, 0.0003, 0.0565], ["Ga", 0.6682, 0.167, 0.0553], ["Ga", 0.8341, 0.5007, 0.0563], ["Ga", 0.0, 0.833, 0.0567], ["Ga", 0.0004, 0.3332, 0.0551], ["N", 0.0, 0.5, 0.07], ["N", 0.1667, 0.8333, 0.07], ["N", 0.0, 0.0, 0.07], ["N", 0.1667, 0.3333, 0.07], ["N", 0.3333, 0.6667, 0.07], ["N", 0.3333, 0.1667, 0.07], ["N", 0.5, 0.5, 0.07], ["N", 0.6667, 0.8333, 0.07], ["N", 0.5, 0.0, 0.07], ["N", 0.6667, 0.3333, 0.07], ["N", 0.8333, 0.6667, 0.07], ["N", 0.8333, 0.1667, 0.07], ["Ga", 0.0, 0.5, 0.1123], ["Ga", 0.1667, 0.8333, 0.1123], ["Ga", 0.0, 0.0, 0.1123], ["Ga", 0.1667, 0.3333, 0.1123], ["Ga", 0.3333, 0.6667, 0.1123], ["Ga", 0.3333, 0.1667, 0.1123], ["Ga", 0.5, 0.5, 0.1123], ["Ga", 0.6667, 0.8333, 0.1123], ["Ga", 0.5, 0.0, 0.1123], ["Ga", 0.6667, 0.3333, 0.1123], ["Ga", 0.8333, 0.6667, 0.1123], ["Ga", 0.8333, 0.1667, 0.1123], ["N", 0.1667, 0.6667, 0.1262], ["N", 0.3333, 1.0, 0.1262], ["N", 0.1667, 0.1667, 0.1262], ["N", 0.3333, 0.5, 0.1262], ["N", 0.5, 0.8333, 0.1262], ["N", 0.5, 0.3333, 0.1262], ["N", 0.6667, 0.6667, 0.1262], ["N", 0.8333, 1.0, 0.1262], ["N", 0.6667, 0.1667, 0.1262], ["N", 0.8333, 0.5, 0.1262], ["N", 0.0, 0.8333, 0.1262], ["N", 1.0, 0.3333, 0.1262], ["Ga", 0.1667, 0.6667, 0.1685], ["Ga", 0.3333, 1.0, 0.1685], ["Ga", 0.1667, 0.1667, 0.1685], ["Ga", 0.3333, 0.5, 0.1685], ["Ga", 0.5, 0.8333, 0.1685], ["Ga", 0.5, 0.3333, 0.1685], ["Ga", 0.6667, 0.6667, 0.1685], ["Ga", 0.8333, 1.0, 0.1685], ["Ga", 0.6667, 0.1667, 0.1685], ["Ga", 0.8333, 0.5, 0.1685], ["Ga", 0.0, 0.8333, 0.1685], ["Ga", 1.0, 0.3333, 0.1685], ["N", 0.0, 0.5, 0.1823], ["N", 0.1667, 0.8333, 0.1823], ["N", 0.0, 0.0, 0.1823], ["N", 0.1667, 0.3333, 0.1823], ["N", 0.3333, 0.6667, 0.1823], ["N", 0.3333, 0.1667, 0.1823], ["N", 0.5, 0.5, 0.1823], ["N", 0.6667, 0.8333, 0.1823], ["N", 0.5, 0.0, 0.1823], ["N", 0.6667, 0.3333, 0.1823], ["N", 0.8333, 0.6667, 0.1823], ["N", 0.8333, 0.1667, 0.1823], ["Ga", 0.0, 0.5, 0.2246], ["Ga", 0.1667, 0.8333, 0.2246], ["Ga", 0.0, 0.0, 0.2246], ["Ga", 0.1667, 0.3333, 0.2246], ["Ga", 0.3333, 0.6667, 0.2246], ["Ga", 0.3333, 0.1667, 0.2246], ["Ga", 0.5, 0.5, 0.2246], ["Ga", 0.6667, 0.8333, 0.2246], ["Ga", 0.5, 0.0, 0.2246], ["Ga", 0.6667, 0.3333, 0.2246], ["Ga", 0.8333, 0.6667, 0.2246], ["Ga", 0.8333, 0.1667, 0.2246], ["N", 0.1667, 0.6667, 0.2385], ["N", 0.3333, 1.0, 0.2385], ["N", 0.1667, 0.1667, 0.2385], ["N", 0.3333, 0.5, 0.2385], ["N", 0.5, 0.8333, 0.2385], ["N", 0.5, 0.3333, 0.2385], ["N", 0.6667, 0.6667, 0.2385], ["N", 0.8333, 1.0, 0.2385], ["N", 0.6667, 0.1667, 0.2385], ["N", 0.8333, 0.5, 0.2385], ["N", 0.0, 0.8333, 0.2385], ["N", 1.0, 0.3333, 0.2385], ["H", 0.3333, 1.0, 0.2605], ["H", 0.1667, 0.1667, 0.2605], ["H", 0.3333, 0.5, 0.2605], ["H", 0.5, 0.8333, 0.2605], ["H", 0.6667, 0.6667, 0.2605], ["H", 0.6667, 0.1667, 0.2605], ["H", 0.8333, 0.5, 0.2605], ["H", 0.0, 0.8333, 0.2605], ["H", 1.0, 0.3333, 0.2605], ["O", 0.989, 0.7829, 0.7017], ["O", 0.2899, 0.6126, 0.7661], ["O", 0.5396, 0.7469, 0.7845], ["Er", 0.7648, 0.9383, 0.7763], ["O", 0.0249, 0.5224, 0.9597], ["O", 0.1788, 0.4082, 0.9558], ["Si", 0.3, 0.8177, 0.6603], ["Er", 0.9905, 0.2838, 0.839], ["O", 0.643, 0.3059, 0.6486], ["Si", 0.6602, 0.6481, 0.7277], ["Si", 0.8439, 0.5193, 0.7376], ["O", 0.8823, 0.6799, 0.9603], ["Er", 0.9966, 0.2036, 0.9046], ["Er", 0.5016, 0.1699, 0.6775], ["O", 0.4784, 0.002, 0.9615], ["O", 0.6002, 0.108, 0.717], ["O", 0.3846, 0.9184, 0.8144], ["Er", 0.8509, 0.4999, 0.9273], ["Si", 0.0781, 0.2738, 0.7826], ["Si", 0.5513, 0.0138, 0.8051], ["O", 0.6864, 0.8095, 0.6459], ["O", 0.4867, 0.8231, 0.7324], ["O", 0.1062, 0.9878, 0.7415], ["Er", 0.7989, 0.9343, 0.8524], ["O", 0.8889, 0.4856, 0.7071], ["Er", 0.3812, 0.2963, 0.8198], ["O", 0.4509, 0.5436, 0.9003], ["O", 0.6995, 0.5281, 0.7368], ["O", 0.1363, 0.296, 0.6464], ["O", 0.204, 0.3472, 0.8073], ["O", 0.8073, 0.6528, 0.6463], ["Si", 0.6799, 0.1401, 0.887], ["O", 0.1586, 0.8553, 0.9617], ["Er", 0.2591, 0.2005, 0.7354], ["O", 0.0666, 0.3848, 0.8791], ["O", 0.3716, 0.9892, 0.7463], ["O", 0.4272, 0.4936, 0.8412], ["O", 0.0165, 0.4691, 0.6462], ["O", 0.7701, 0.7936, 0.7425], ["O", 0.331, 0.7002, 0.6473], ["O", 0.2861, 0.0853, 0.8396], ["O", 0.594, 0.0201, 0.7704], ["O", 0.5142, 0.5137, 0.9561], ["O", 0.6959, 0.3561, 0.9611], ["Si", 0.4733, 0.6099, 0.8673], ["Si", 0.8303, 0.971, 0.9471], ["Er", 0.3454, 0.8653, 0.9282], ["O", 0.6625, 0.9835, 0.821], ["O", 0.7874, 0.3764, 0.7575], ["O", 0.5761, 0.1759, 0.8067], ["Si", 0.2579, 0.9289, 0.8315], ["O", 0.1415, 0.1444, 0.6935], ["Er", 0.3265, 0.5901, 0.8123], ["O", 0.9358, 0.8259, 0.8561], ["O", 0.6034, 0.1799, 0.8619], ["O", 0.3369, 0.1802, 0.9619], ["O", 0.1619, 0.1583, 0.9152], ["O", 0.3077, 0.1788, 0.6478], ["O", 0.3139, 0.6895, 0.963], ["O", 0.8041, 0.1259, 0.8721], ["Er", 0.5557, 0.1857, 0.9353], ["Si", 0.1565, 0.1576, 0.6593], ["O", 0.198, 0.6311, 0.9168], ["O", 0.5544, 0.0152, 0.9056], ["Si", 0.6628, 0.2808, 0.834], ["O", 0.4553, 0.2551, 0.7143], ["O", 0.8274, 0.3445, 0.8284], ["O", 0.4468, 0.3131, 0.9167], ["O", 0.8497, 0.0611, 0.737], ["Er", 0.5552, 0.2478, 0.7526], ["O", 0.6114, 0.3934, 0.8368], ["Si", 0.3018, 0.1748, 0.9282], ["O", 0.6889, 0.8518, 0.9613], ["Si", 0.4481, 0.6911, 0.7548], ["O", 0.6808, 0.6713, 0.6929], ["O", 0.2611, 0.8122, 0.6938], ["O", 0.8606, 0.1893, 0.6456], ["Si", 0.5069, 0.9759, 0.7382], ["O", 0.0099, 0.3196, 0.6929], ["O", 0.0023, 0.3662, 0.778], ["Er", 0.1518, 0.8264, 0.7331], ["O", 0.1524, 0.7944, 0.6445], ["O", 0.8465, 0.9765, 0.9131], ["O", 0.6432, 0.7153, 0.864], ["O", 0.372, 0.6734, 0.8603], ["O", 0.4993, 0.5947, 0.7369], ["Si", 0.9978, 0.3199, 0.6592], ["O", 0.8755, 0.1293, 0.9593], ["Er", 0.1214, 0.9871, 0.8802], ["Si", 0.9499, 0.8007, 0.8209], ["O", 0.6823, 0.5324, 0.9101], ["O", 0.5281, 0.5285, 0.6464], ["O", 0.432, 0.9739, 0.6493], ["O", 0.0199, 0.109, 0.8637], ["O", 0.7519, 0.2707, 0.9104], ["Er", 0.9565, 0.5161, 0.7962], ["O", 0.9675, 0.9487, 0.9611], ["O", 0.3209, 0.0482, 0.9146], ["O", 0.3989, 0.2684, 0.7754], ["O", 0.8707, 0.6321, 0.8193], ["O", 0.9767, 0.6389, 0.7559], ["Si", 0.1804, 0.5535, 0.9476], ["O", 0.0224, 0.8308, 0.9141], ["O", 0.9199, 0.5591, 0.8837], ["O", 0.1139, 0.8586, 0.8108], ["O", 0.0261, 0.018, 0.6459], ["O", 0.1177, 0.5399, 0.8261], ["O", 0.1209, 0.2678, 0.7499], ["Er", 0.1316, 0.6059, 0.8711], ["Si", 0.527, 0.4863, 0.9223], ["Er", 0.9422, 0.9488, 0.7125], ["O", 0.8589, 0.8658, 0.8086], ["Er", 0.9646, 0.6328, 0.6716], ["O", 0.9561, 0.1362, 0.7992], ["Si", 0.6674, 0.6638, 0.658], ["Er", 0.9145, 0.2729, 0.733], ["O", 0.2121, 0.8434, 0.8619], ["Si", 0.0098, 0.8289, 0.9479], ["Er", 0.7649, 0.5908, 0.8634]]}, "definitions": "The barrier for holes is the channel's valence edge less the insulator's, and that for electrons is the insulator's conduction edge less the channel's. By our own rule, the glass's valence edge passes over one filled level for every 20 anions, which in oxides usually puts it 0.2 to 0.7 eV under the highest, and with nitrogen can put it further. Its conduction edge passes over up to as many empty levels that are spread over fewer than ten atoms.", "run_times": ["r²SCAN and HSE06 on the channel's crystal in our DFT code (4 atoms): 11 s on 16 vCPUs (Intel Xeon).", "melt, quench and vibrations of the glass with PET-MAD, 6 runs (110 atoms): 1,765 to 1,879 s each on 4 vCPUs (AMD EPYC).", "r²SCAN relaxation of the glass in our DFT code, 6 runs (110 atoms): 159 to 420 s each on 16 vCPUs (AMD EPYC, Intel Xeon).", "levels of the glass in our DFT code, once with HSE06 and twice with dielectric-dependent PBE0, 6 runs (110 atoms): 327 to 532 s each on 16 vCPUs (AMD EPYC, Intel Xeon).", "melt and quench of the insulator on the channel with PET-MAD, 10 runs (287 atoms): 1,208 to 2,146 s each on 16 vCPUs (AMD EPYC, Intel Xeon).", "r²SCAN relaxation of the stack in our DFT code, 10 runs (377 atoms): 475 to 1,125 s each on 16 vCPUs (AMD EPYC, Intel Xeon)."]}